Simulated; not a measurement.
{"formula": "Ga7AlAs8", "space_group": "F-43m", "property": "a dopant's or impurity's charge states, levels and formation energy", "of": {"defect": "Cr on Al's site"}, "series": ["Guests on Al's site in Ga7AlAs8 (F-43m)", "Cr on Al's site in different crystals"], "results": {"r²SCAN": {"method": {"name": "r²SCAN supercell at one k-point, searched from several starting structures in PBEsol, corrected for its size, and set against HSE06's band edges, with the energies of the states that are stable or nearly so from a larger supercell of 128 atoms at four k-points", "program": "VASP 6.6.1 for the supercells and the alignment of the band edges, and our DFT code for the host's permittivities, gap in HSE06 and competing phases, with our own scripts for the search, the relaxations and the size correction", "known_error": "As it's run here, against 45 measured levels of 3d metals on a site (19 in Si or Ge), this method was 0.21 eV off on average, or 17% of the gap (101% at worst), and mostly too high, where guessing mid-gap is 24% off. Any that it didn't find in the gap (8) count as at its edge. That missed our pass mark, since it often mistook the change from one guest to another. As it's run here, 30 levels of 3d metals were 0.19 eV from measured ones on average, or 22% of their mean depth, and mostly too high. Any that it didn't find in the gap (1) count as at its edge. The tests of the method as it's run here weren't blind: the calculation, and our rules for which values count, were refined after results on those cases had been seen, though nothing was fitted to them. With earlier builds and no larger supercell, a blind test passed our mark on 28 levels of Ti to Cu, nearly all in tetrahedral semiconductors, whose depths were 0.18 eV from measured ones on average (21% of the mean depth), though both in gaps of over 3.5 eV were 0.8 eV too high. Formation energies were checked only for 8 interstitial 3d metals in Si, and were 0.43 eV (16%) from measured ones on average, and mostly too low.", "formation_energies": "They are VASP's, all raised by 0.02 eV, which is our DFT code's difference from it on single points at a charge of 0, each with its own elements. That is because VASP's PAW files here are lighter."}, "values": {"host_band_gap_in_HSE06_eV": 1.48, "stable_charges": [1, 0, -1], "transition_levels": [{"charges": "+1/0", "above_valence_band_eV": 0.33, "below_conduction_band_eV": 1.15}, {"charges": "0/-1", "above_valence_band_eV": 0.88, "below_conduction_band_eV": 0.61}], "formation_energy_with_fermi_level_at_valence_band_top_eV": {"+1": 1.1, "0": 1.43, "-1": 2.31, "-2": 3.84}, "formation_energy_with_fermi_level_in_mid_gap_eV": 1.43, "growth_for_these_energies": {"favours_the_defect": "most", "chemical_potentials_from_elements_at_0_K_eV": {"Cr": -0.75, "Al": -1.21}, "in_equilibrium_with": ["solid CrAs from the Materials Project", "solid AlAs from the Materials Project"]}, "unpaired_electrons": {"+1": 2, "0": 3, "-1": 4}, "capture_of_a_carrier": {"check_of_the_relaxation_energy": {"method": "r²SCAN in VASP, on its own structures, corrected for each cell's size", "in_the_first_supercell_at_one_k_point_eV": 0.1, "in_128_atoms_with_four_k_points_eV": 0.1}, "charge_before": -1, "captures": "hole", "zero_phonon_line_eV": 0.88, "relaxation_energy_eV": 0.1, "mean_phonon_energy_meV": null, "huang_rhys_factor": null, "classical_barrier_to_nonradiative_capture_eV": null, "emission_peak_if_radiative_eV": 0.78, "emission_width_at_300_K_eV": 0.17}}, "bader_charges": {"method": "Bader's partition of r²SCAN's density in our DFT code, on VASP's structures and spins, in units of e. They are usually much smaller than formal charges.", "by_the_cell's_charge": {"+1": {"guest": 1.03, "atom_that_it_replaces": 2.1, "nearest_neighbours": [{"element": "As", "count": 4, "mean_charge": -0.79, "in_the_perfect_crystal": -1.11}]}, "0": {"guest": 1.01, "atom_that_it_replaces": 2.1, "nearest_neighbours": [{"element": "As", "count": 4, "mean_charge": -0.83, "in_the_perfect_crystal": -1.11}]}, "−1": {"guest": 0.93, "atom_that_it_replaces": 2.1, "nearest_neighbours": [{"element": "As", "count": 4, "mean_charge": -0.87, "in_the_perfect_crystal": -1.11}]}}}, "second_code": {"method": "Our DFT code repeated the stable states in r²SCAN as single points on VASP's structures and spins, with its own PAW files and its own energies of the elements. It then searched each for a lower electronic state, with the spin free and the atoms held. The structures, the band edges, any change in a larger supercell and any hydrogen-like estimate are taken from the first calculation, so those aren't checked.", "levels_above_valence_band": {"(+1/0)": {"VASP_eV": 0.33, "dft_eV": 0.34, "difference_as_percent_of_the_gap": 0.9}, "(0/−1)": {"VASP_eV": 0.88, "dft_eV": 0.89, "difference_as_percent_of_the_gap": 0.8}}, "formation_energy_from_the_elements_in_mid_gap": {"VASP_eV": 1.87, "dft_eV": 1.89, "difference_as_percent": 1.1}, "search_by_charge": {"+1": "It found no state more than 0.05 eV lower.", "0": "It found no state more than 0.05 eV lower.", "−1": "It found no state more than 0.05 eV lower."}}}, "HSE06": {"method": {"name": "HSE06 supercell at one k-point, with the atoms relaxed from where r²SCAN left them after a search in PBEsol, and corrected for its size, with r²SCAN's changes of energy in a larger supercell of 128 atoms at four k-points", "program": "Our DFT code, after the semilocal runs in VASP 6.6.1, with our own scripts for the search, the relaxations and the size correction", "known_error": "As it's run here, against 45 measured levels of 3d metals on a site (19 in Si or Ge), this method was 0.18 eV off on average, or 16% of the gap (101% at worst), where guessing mid-gap is 24% off. Any that it didn't find in the gap (7) count as at its edge. That missed our pass mark, since it often mistook the change from one guest to another. As it's run here, 30 levels of 3d metals were 0.18 eV from measured ones on average, or 21% of their mean depth. Any that it didn't find in the gap (5) count as at its edge. The tests of the method as it's run here weren't blind: the calculation, and our rules for which values count, were refined after results on those cases had been seen, though nothing was fitted to them."}, "values": {"host_band_gap_eV": 1.48, "stable_charges": [1, 0, -1], "transition_levels": [{"charges": "+1/0", "above_valence_band_eV": 0.14, "below_conduction_band_eV": 1.34}, {"charges": "0/-1", "above_valence_band_eV": 0.66, "below_conduction_band_eV": 0.83}], "capture_of_a_carrier": {"check_of_the_relaxation_energy": {"method": "r²SCAN in VASP, on its own structures, corrected for each cell's size", "in_the_first_supercell_at_one_k_point_eV": 0.12, "in_128_atoms_with_four_k_points_eV": 0.15}, "charge_before": 0, "captures": "electron", "zero_phonon_line_eV": 0.83, "relaxation_energy_eV": 0.13, "mean_phonon_energy_meV": 25, "huang_rhys_factor": 5.1, "classical_barrier_to_nonradiative_capture_eV": 0.96, "emission_peak_if_radiative_eV": 0.7, "emission_width_at_300_K_eV": 0.2}}}, "DD-RSH-CAM": {"method": {"name": "DD-RSH-CAM supercell at one k-point, with the atoms relaxed from where r²SCAN left them after a search in PBEsol, and corrected for its size, with r²SCAN's changes of energy in a larger supercell of 128 atoms at four k-points", "program": "Our DFT code, after the semilocal runs in VASP 6.6.1, with our own scripts for the search, the relaxations and the size correction", "known_error": "As it's run here, against 42 measured levels of 3d metals on a site (19 in Si or Ge), this method was 0.23 eV off on average, or 19% of the gap (89% at worst), where guessing mid-gap is 24% off. Any that it didn't find in the gap (7) count as at its edge. That missed our pass mark, since it often mistook the change from one guest to another. It gave no value for 3 more. As it's run here, 27 levels of 3d metals were 0.44 eV from measured ones on average, or 51% of their mean depth. We count that as a miss. Any that it didn't find in the gap (7) count as at its edge. It gave no value for 3 more, which may be the harder ones. The tests of the method as it's run here weren't blind: the calculation, and our rules for which values count, were refined after results on those cases had been seen, though nothing was fitted to them."}, "values": {"host_band_gap_eV": 1.71, "stable_charges": null, "transition_levels": [{"charges": "+1/0", "above_valence_band_eV": null, "below_conduction_band_eV": null}, {"charges": "0/-1", "above_valence_band_eV": 0.44, "below_conduction_band_eV": 1.27}], "capture_of_a_carrier": {"check_of_the_relaxation_energy": {"method": "r²SCAN in VASP, on its own structures, corrected for each cell's size", "in_the_first_supercell_at_one_k_point_eV": 0.12, "in_128_atoms_with_four_k_points_eV": 0.15}, "charge_before": 0, "captures": "electron", "zero_phonon_line_eV": 1.27, "relaxation_energy_eV": 0.14, "mean_phonon_energy_meV": 25, "huang_rhys_factor": 5.7, "classical_barrier_to_nonradiative_capture_eV": 2.2, "emission_peak_if_radiative_eV": 1.13, "emission_width_at_300_K_eV": 0.21}}}}, "agreement": "The functionals r²SCAN and HSE06 agree that this defect can turn positive (a donor level) or negative (an acceptor level), and that it is stable at a charge of +1, 0 and −1. A level counts here however deep it is, and needn't dope the crystal. The defect has no settled list of charges in DD-RSH-CAM. Of the levels that can be compared, (0/−1) differs most: r²SCAN, HSE06 and DD-RSH-CAM put it 59%, 45% and 26% of the way up their gaps, and differ by 33% of the gap. Levels that aren't settled in DD-RSH-CAM are left out of this comparison, and may differ more. These results aren't independent: the hybrids start from r²SCAN's structures and spins, or from each other's, and try no other charge, and r²SCAN takes HSE06's band edges.", "formation_energy_from_the_elements_in_mid_gap": {"about": "The guest comes from its element at 0 K, and any atom that it replaces returns to its own, so no compound limits their chemical potentials. The Fermi level is in the middle of HSE06's gap, and each method has its own lowest charge there. The elements have r²SCAN's structures and magnetic orders in each method, but for weak moments and moves worth under 0.05 eV, and any change that r²SCAN found in a larger supercell is added in each. Unless it's noted otherwise, the r²SCAN and rev-vdW-DF2 values are VASP's, shifted by our DFT code's difference from it on single points in r²SCAN. The HSE06 value comes from the same code and supercells as its levels, with no dispersion forces. The rev-vdW-DF2 value comes from single points in VASP on r²SCAN's structures and spins, at each charge within 0.5 eV of the lowest in r²SCAN. HSE06's and rev-vdW-DF2's formation energies haven't been checked against measurements. The charge in mid-gap is 0 in r²SCAN, −1 in HSE06, 0 in rev-vdW-DF2. HSE06's value rests on elemental Cr, and a hybrid is poorly suited to a magnetic metal.", "r²SCAN": {"program": "VASP, shifted towards our DFT code", "charge": 0, "energy_eV": 1.89}, "HSE06": {"program": "our DFT code", "charge": -1, "energy_eV": 1.81, "by_charge_with_fermi_level_at_valence_band_top_eV": {"+1": 1.75, "0": 1.89, "−1": 2.55}}, "rev-vdW-DF2": {"program": "VASP, shifted towards our DFT code", "charge": 0, "energy_eV": 2.13}, "agreement": {"on_the_sign": "they agree", "spread_eV": 0.32, "spread_as_percent_of_the_mean_size": 16}}, "explaining_quantities": {"about": "These are for the first supercell, and the charges that came out stable, except those whose energy is only an estimate. Each functional relaxes from the last one's structure, and stops once it's predicted to gain under 8 meV more (16 in r²SCAN, after its first step), so distances may be a few hundredths of an Å off its own minimum, or still the last one's. One k-point can split bonds that should be equal, by as much as 6% for a soft centre in a narrow gap, and so a splitting of that size doesn't show a real distortion. A guest's move off its site may be false too. Orbitals are Kohn–Sham ones at the supercell's one k-point, which misses the band edges, and count from that functional's own valence-band top with no correction for the cell's charge, so they aren't transition levels. The nearest atoms needn't all be bonded.", "host_band_edges_on_r²SCAN's_structure_with_the_mean_potentials_aligned": {"r²SCAN": {"valence_band_top_eV": 0.0, "conduction_band_bottom_eV": 1.06}, "HSE06": {"valence_band_top_eV": -0.17, "conduction_band_bottom_eV": 1.31}}, "host_static_permittivity_in_r²SCAN_principal_values": [13.1, 13.1, 13.1], "r²SCAN": {"moments_and_shares": "within VASP's atomic spheres", "nearest_atoms_of_the_replaced_atom_Å": {"As": [2.45, 2.45, 2.45, 2.45]}, "by_charge": {"+1": {"nearest_atoms_Å": {"As": [2.41, 2.43, 2.43, 2.43]}, "guest_off_its_site_Å": 0.03, "largest_move_of_a_host_atom_Å": 0.05, "the_cell's_moment_μB": 2, "moment_on_the_guest_μB": 2.62, "highest_filled_orbital": {"eV": -0.26, "percent_on_the_guest": 3}, "lowest_empty_orbital": {"eV": 0.25, "percent_on_the_guest": 57}}, "0": {"nearest_atoms_Å": {"As": [2.45, 2.45, 2.45, 2.46]}, "guest_off_its_site_Å": 0.03, "largest_move_of_a_host_atom_Å": 0.05, "the_cell's_moment_μB": 3, "moment_on_the_guest_μB": 2.96, "highest_filled_orbital": {"eV": 0.04, "percent_on_the_guest": 54}, "lowest_empty_orbital": {"eV": 0.76, "percent_on_the_guest": 52}}, "-1": {"nearest_atoms_Å": {"As": [2.46, 2.47, 2.47, 2.48]}, "guest_off_its_site_Å": 0.01, "largest_move_of_a_host_atom_Å": 0.07, "the_cell's_moment_μB": 4, "moment_on_the_guest_μB": 3.25, "highest_filled_orbital": {"eV": 0.71, "percent_on_the_guest": 54}, "lowest_empty_orbital": {"eV": 1.08, "percent_on_the_guest": 60}}}}, "HSE06": {"moments_and_shares": "Hirshfeld's and Voronoi's, in our DFT code", "nearest_atoms_of_the_replaced_atom_Å": {"As": [2.45, 2.45, 2.45, 2.45]}, "by_charge": {"+1": {"nearest_atoms_Å": {"As": [2.44, 2.45, 2.45, 2.45]}, "guest_off_its_site_Å": 0.06, "largest_move_of_a_host_atom_Å": 0.08, "the_cell's_moment_μB": 2, "moment_on_the_guest_μB": 3.12, "highest_filled_orbital": {"eV": -0.29, "percent_on_the_guest": 2}, "lowest_empty_orbital": {"eV": 0.66, "percent_on_the_guest": 43}}, "0": {"nearest_atoms_Å": {"As": [2.46, 2.46, 2.46, 2.48]}, "guest_off_its_site_Å": 0.04, "largest_move_of_a_host_atom_Å": 0.06, "the_cell's_moment_μB": 3, "moment_on_the_guest_μB": 3.36, "highest_filled_orbital": {"eV": -0.25, "percent_on_the_guest": 2}, "lowest_empty_orbital": {"eV": 1.08, "percent_on_the_guest": 41}}, "-1": {"nearest_atoms_Å": {"As": [2.47, 2.48, 2.48, 2.51]}, "guest_off_its_site_Å": 0.05, "largest_move_of_a_host_atom_Å": 0.09, "the_cell's_moment_μB": 4, "moment_on_the_guest_μB": 3.67, "highest_filled_orbital": {"eV": 0.34, "percent_on_the_guest": 26}, "lowest_empty_orbital": {"eV": 1.72, "percent_on_the_guest": 52}}}}, "DD-RSH-CAM": {"moments_and_shares": "Hirshfeld's and Voronoi's, in our DFT code", "nearest_atoms_of_the_replaced_atom_Å": {"As": [2.44, 2.44, 2.44, 2.44]}, "by_charge": {"+1": {"is_settled": false, "nearest_atoms_Å": {"As": [2.47, 2.51, 2.51, 2.51]}, "guest_off_its_site_Å": 0.11, "largest_move_of_a_host_atom_Å": 0.1, "the_cell's_moment_μB": 2, "moment_on_the_guest_μB": 3.48, "highest_filled_orbital": {"eV": -0.25, "percent_on_the_guest": 1}, "lowest_empty_orbital": {"eV": 0.53, "percent_on_the_guest": 15}}, "0": {"is_settled": false, "nearest_atoms_Å": {"As": [2.47, 2.48, 2.48, 2.5]}, "guest_off_its_site_Å": 0.05, "largest_move_of_a_host_atom_Å": 0.1, "the_cell's_moment_μB": 3, "moment_on_the_guest_μB": 3.52, "highest_filled_orbital": {"eV": -0.24, "percent_on_the_guest": 1}, "lowest_empty_orbital": {"eV": 1.11, "percent_on_the_guest": 39}}, "-1": {"is_settled": false, "nearest_atoms_Å": {"As": [2.5, 2.51, 2.51, 2.53]}, "guest_off_its_site_Å": 0.05, "largest_move_of_a_host_atom_Å": 0.11, "the_cell's_moment_μB": 4, "moment_on_the_guest_μB": 3.74, "highest_filled_orbital": {"eV": 0.15, "percent_on_the_guest": 14}, "lowest_empty_orbital": {"eV": 2.13, "percent_on_the_guest": 9}}}}}, "structure": {"host": {"relaxed_in": "r²SCAN", "relaxed_by": "our DFT code", "cell": {"a": 11.34}, "sites": [["Ga", "4a", 0, 0, 0], ["Ga", "24g", 0.0002, 0.25, 0.25], ["Al", "4b", 0.5, 0.5, 0.5], ["As", "16e", 0.3751, 0.3751, 0.3751], ["As", "16e", 0.875, 0.875, 0.875]], "starting_structure": "an ordered model of a disordered alloy, made by putting other elements into a structure from the Materials Project or the Crystallography Open Database and relaxing it with the learned potential PET-OMat"}, "defect_in_r²SCAN": {"supercell_vectors_Å": [[0.0, 11.34, 0.0], [-11.34, 0.0, 0.0], [0.0, 0.0, 11.34]], "the_16_nearest_atoms_from_the_guest_by_charge_Å": {"+1": [["As", 1.39, 1.38, -1.41], ["As", -1.4, 1.43, 1.37], ["As", 1.43, -1.4, 1.37], ["As", -1.38, -1.39, -1.44], ["Ga", -2.84, -0.01, 2.81], ["Ga", -0.01, -2.84, 2.81], ["Ga", 0.03, 2.85, 2.81], ["Ga", -2.83, -2.83, -0.03], ["Ga", 2.85, 0.03, 2.81], ["Ga", 2.84, 2.84, -0.01], ["Ga", -2.84, 2.85, -0.06], ["Ga", 2.85, -2.84, -0.06], ["Ga", -0.01, 2.83, -2.87], ["Ga", 2.84, -0.02, -2.87], ["Ga", -2.84, 0.02, -2.88], ["Ga", 0.03, -2.84, -2.88]], "0": [["As", -1.43, -1.44, -1.36], ["As", -1.43, 1.36, 1.44], ["As", 1.36, -1.43, 1.44], ["As", 1.43, 1.42, -1.42], ["Ga", -2.83, 0.0, -2.81], ["Ga", -2.83, 2.81, 0.01], ["Ga", 0.0, -2.84, -2.81], ["Ga", 2.82, -2.84, 0.01], ["Ga", 0.0, 2.82, 2.84], ["Ga", 2.82, 0.0, 2.84], ["Ga", 0.02, 2.84, -2.83], ["Ga", 2.84, 0.01, -2.83], ["Ga", 2.84, 2.83, -0.01], ["Ga", -2.86, -2.86, 0.02], ["Ga", -2.86, -0.01, 2.87], ["Ga", -0.01, -2.86, 2.87]], "-1": [["As", 1.4, -1.43, 1.42], ["As", -1.36, -1.48, -1.43], ["As", -1.37, 1.43, 1.48], ["As", 1.45, 1.42, -1.43], ["Ga", -2.78, -0.03, -2.82], ["Ga", -2.79, 2.82, 0.03], ["Ga", 2.83, 0.0, 2.82], ["Ga", -2.82, 0.03, 2.84], ["Ga", -2.81, -2.84, -0.04], ["Ga", 2.83, -2.83, 0.0], ["Ga", 0.05, 2.84, -2.84], ["Ga", 2.85, 2.84, -0.04], ["Ga", 0.02, -2.85, 2.84], ["Ga", 2.85, 0.03, -2.84], ["Ga", 0.0, 2.86, 2.85], ["Ga", 0.01, -2.86, -2.87]]}}}, "notes": {"on all the methods": ["Charges from +3 to −3 were calculated, in a supercell of 64 atoms whose images lie 11.3 Å apart. There, at one mean-value k-point, away from Γ, VASP relaxed 52 defect structures with PBEsol, and then, with r²SCAN, the best at each charge that the defect held. A relaxation stops, often at its first step in the second functional, once it is predicted to gain under 4 meV more in the first or 8 meV in the second (16 after its first step), and that gain is counted. One that runs out of steps may have up to 50 meV left. The size correction (after Kumagai and Oba) uses a static permittivity of 13.1. Of the structures in PBEsol, 16 began from random distortions, at charges of +1, 0, −1 and −2. Where PBEsol left other forms near the best there, the lowest few were relaxed in r²SCAN too. That stage found no clearly lower state that is counted.", "Only the nearest neighbours are listed, so longer bonds may be left out.", "Every value leaves out spin–orbit coupling, which in r²SCAN narrows the host's gap by 0.10 eV (10%).", "The host was relaxed with its symmetry kept. On a coarser k-mesh that both codes took, VASP's gap with the supercell's PAW files differs from our DFT code's in HSE06 by −0.015 eV (−1.0%), and in DD-RSH-CAM by −0.066 eV (−3.8%). The conduction-band bottom is set by our DFT code's gap, so depths below it from VASP's cells would change by as much against VASP's own.", "DD-RSH-CAM's share of exact exchange comes from the electronic permittivity in r²SCAN, and wasn't made self-consistent. Fitted to the screening in the random-phase approximation on r²SCAN's bands, its inverse range is 1.20 Å⁻¹.", "The search can still miss a lower structure. In 91 settled defects of a random sample, twelve further random starting structures at each charge that they held lowered the least energy at some Fermi level by over 0.1 eV in 11, in r²SCAN's first supercell. The median of those falls was 0.4 eV (17% of the gap), and the largest 1.9 eV. Counting unstable charges too, 27 of 424 states fell by over 0.1 eV. This record's values include no such further random structures.", "To scale any error here, 0.1 eV is 6.7% of this crystal's gap in HSE06. The tests and other runs of ours that the methods' notes cite mostly used earlier builds of the programs."], "on r²SCAN": ["Aligned by the mean electrostatic potential, HSE06's valence-band top lies 0.17 eV below r²SCAN's, and its conduction-band bottom 0.25 eV above r²SCAN's, whose gap is 1.06 eV with the supercell's settings. Unless it is said below, a deep level stays put while those edges move, so its depth changes by that edge's shift.", "With r²SCAN, VASP also relaxed the states that are stable or nearly so in a larger supercell, of 128 atoms whose images lie 16.0 Å apart, and corrected them likewise. That changed their energies by +0.05 eV at +1, +0.20 eV at 0, +0.10 eV at −1 and +0.07 eV at −2. In that cell they and the perfect crystal were last relaxed with four k-points in place of one, which by itself changed their energies by up to 0.11 eV. The results include those changes, while the structures and the relaxation that follows a capture are the first cell's. Any other charge takes the change of the nearest one that was repeated. Counting from the valence-band top, the first cell alone gave (+1/0) at 0.19 eV; (0/−1) at 0.98 eV. A still larger cell might move (+1/0) and the formation energy by up to as much again, either way.", "At a charge of +1, with two unpaired electrons and 79% of the atoms' spin on one Cr, it has 4 As at 2.43 Å, where Al had 4 As at 2.45 Å. At a charge of 0, with three unpaired electrons and 85% of the atoms' spin on one Cr, it has 4 As at 2.45 Å, where Al had 4 As at 2.45 Å. At a charge of −1, with four unpaired electrons and 88% of the atoms' spin on one Cr, it has 4 As at 2.47 Å, where Al had 4 As at 2.45 Å.", "These energies put the crystal 2 meV per atom above its competing phases of other formulas, which is within the functional's error, so it is taken as level with them, which narrows the chemical potentials' range or fixes them.", "At a charge of −1 the defect can capture a hole from the valence-band top, which frees 0.88 eV. The atoms then move, by 1.7 amu^½ Å in mass-weighted distance, and give 0.10 eV to phonons, so the emission peaks at 0.78 eV. They relax too little within the cell for the phonons' energy to be told from noise, but by a classical estimate the band is 0.17 eV wide at half its height at 300 K. As it came, that energy is 24 meV, for a Huang–Rhys factor of 3.9, which is only for information. The two states' parabolas cross 1.6 eV up, which is the classical barrier to capture without light. Any error in HSE06's gap passes into these energies. This isn't the light of a transition within Cr's own d or f shells, which wasn't calculated. With so little relaxation the barrier can't be told from noise either. In our tests of an earlier version of this method in GaN, emission peaks were 0.15 to 0.9 eV too low, or 4 to 26% of its gap.", "Where Cr has a partly filled d or f shell, its levels are less sure, since r²SCAN misplaces such a shell.", "No formation energy is given at a charge of +3 or −3, where the spin that lay lowest in PBEsol had some of its charge in a band, so that the one that was kept may be an excited state.", "The chemical potentials rest on energies at 0 K in r²SCAN, by our DFT code, of the elements, the host and any competing phases, each relaxed within its symmetry and searched for lower magnetic states in small cells. Those phases were picked from lists of known and predicted crystals by earlier calculations and learned potentials' estimates, so one may have been missed. Unmeasured cells that seem to be only the host with a little of the guest weren't counted.", "The formation energy depends only on the difference between the two chemical potentials, and other pairs may give the same."], "on HSE06": ["Our DFT code then relaxed the perfect cell and eight of the defect's structures in HSE06, on the same lattice. The perfect cell's atoms hardly moved. The valence-band top and the gap of 1.48 eV are HSE06's by our DFT code for the crystal's own cell, whose atoms were relaxed likewise, but on a k-mesh and with its symmetry kept. That hardly changed the gap.", "At each structure's end our DFT code searched for a lower electronic state, with the net spin free. The atoms were held in that search, so it can miss a state that is lower only once they have moved. At a charge of −3 it found a state 1.98 eV lower, with a net moment of 4.0 μB, which isn't counted, since a carrier is in a band or a wide orbital there, which gains too much by exchange with itself in so small a cell.", "With r²SCAN, VASP also relaxed the states that are stable or nearly so in a larger supercell, of 128 atoms whose images lie 16.0 Å apart, and corrected them likewise. That changed their energies by +0.05 eV at +1, +0.20 eV at 0, +0.10 eV at −1 and +0.07 eV at −2. In that cell they and the perfect crystal were last relaxed with four k-points in place of one, which by itself changed their energies by up to 0.11 eV. HSE06 wasn't run in that cell, and its energies at those charges are given the same changes. A still larger cell might move a level by up to as much again, either way. Any other charge takes the change of the nearest one that was repeated.", "As the Fermi level rises through the gap, the defect's charge goes from +1 to 0, then −1. (+1/0) lies 0.14 eV above the valence-band top and 1.34 eV below the conduction-band bottom. (0/−1) lies 0.66 eV above the valence-band top and 0.83 eV below the conduction-band bottom.", "Counting from the valence-band top, the study from r²SCAN's energies, in the same gap, has (+1/0) at 0.33 eV; (0/−1) at 0.88 eV.", "At a charge of +1, with two unpaired electrons and 74% of the atoms' spin on one Cr, it has 4 As at 2.44 Å, where Al had 4 As at 2.45 Å. At a charge of 0, with three unpaired electrons and 86% of the atoms' spin on one Cr, it has 4 As at 2.46 Å, where Al had 4 As at 2.45 Å. At a charge of −1, with four unpaired electrons and 90% of the atoms' spin on one Cr, it has 4 As at 2.47 to 2.51 Å, where Al had 4 As at 2.45 Å.", "In HSE06 some of the charge is in a band at a charge of +3, so that state is left out.", "The defect's own relaxation in HSE06 gained 0.02 eV at +1, 0.01 eV at 0, 0.01 eV at −1, 0.01 eV at −2 and 0.04 eV at −3.", "At a charge of 0 the defect can capture an electron from the conduction-band bottom, which frees 0.83 eV. The atoms then move, by 2.1 amu^½ Å in mass-weighted distance, and give 0.13 eV to phonons, so the emission peaks at 0.70 eV. By the forces that set off that motion, the phonons' mean energy is 25 meV, and so the Huang–Rhys factor is 5.1. That makes the band 0.13 eV wide at half its height in the cold, and 0.20 eV at 300 K. The two states' parabolas cross 0.96 eV up, which is the classical barrier to capture without light. Any error in HSE06's gap passes into these energies. Stiff modes rule the phonons' mean energy, so the Huang–Rhys factor is a lower bound. This isn't the light of a transition within Cr's own d or f shells, which wasn't calculated. This hybrid's light, as it's calculated here, wasn't checked against measurement.", "Where Cr has a partly filled d or f shell, its levels are less sure, since its starting structures and spins come from semilocal functionals, and a hybrid too can misplace such a shell."], "on DD-RSH-CAM": ["Our DFT code then relaxed the perfect cell and eight of the defect's structures in DD-RSH-CAM, on the same lattice. The perfect cell's atoms moved by up to 0.01 Å, which gained 0.00 eV, and the defect's structures were given the same moves beforehand. The valence-band top and the gap of 1.71 eV are DD-RSH-CAM's by our DFT code for the crystal's own cell, whose atoms were relaxed likewise, but on a k-mesh and with its symmetry kept. That hardly changed the gap. DD-RSH-CAM's share of exact exchange falls from 100% at short range to 9% at long range, which is the inverse of the crystal's electronic permittivity, and is half way between at 0.4 Å.", "A carrier is widely spread in the hybrid. In so small a cell such a hole's exchange with itself and the size correction tend to make its level too deep, and it may really be shallow. The levels beside a charge of +1 aren't settled.", "At each structure's end our DFT code searched for a lower electronic state, with the net spin free. The atoms were held in that search, so it can miss a state that is lower only once they have moved. For the states that count it found none more than 0.03 eV lower.", "With r²SCAN, VASP also relaxed the states that are stable or nearly so in a larger supercell, of 128 atoms whose images lie 16.0 Å apart, and corrected them likewise. That changed their energies by +0.05 eV at +1, +0.20 eV at 0, +0.10 eV at −1 and +0.07 eV at −2. In that cell they and the perfect crystal were last relaxed with four k-points in place of one, which by itself changed their energies by up to 0.11 eV. DD-RSH-CAM wasn't run in that cell, and its energies at those charges are given the same changes. A still larger cell might move a level by up to as much again, either way. Any other charge takes the change of the nearest one that was repeated.", "As the Fermi level rises through the gap, the defect's charge seems to go from +1 to 0, then −1. (+1/0) isn't settled, and came out 0.13 eV above the valence-band top and 1.58 eV below the conduction-band bottom. (0/−1) lies 0.44 eV above the valence-band top and 1.27 eV below the conduction-band bottom.", "Counting from the valence-band top, the study from r²SCAN's energies, in HSE06's gap of 1.5 eV, has (+1/0) at 0.33 eV; (0/−1) at 0.88 eV. That puts (+1/0) 1.15 eV and (0/−1) 0.61 eV below HSE06's conduction-band bottom.", "At a charge of +1, with two unpaired electrons and 70% of the atoms' spin on one Cr, it has 4 As at 2.47 to 2.51 Å, where Al had 4 As at 2.44 Å. At a charge of 0, with three unpaired electrons and 85% of the atoms' spin on one Cr, it has 4 As at 2.48 Å, where Al had 4 As at 2.44 Å. At a charge of −1, with four unpaired electrons and 93% of the atoms' spin on one Cr, it has 4 As at 2.50 to 2.53 Å, where Al had 4 As at 2.44 Å.", "In DD-RSH-CAM some of the charge is in a band at a charge of +3 and −3, so those are left out.", "The defect's own relaxation in DD-RSH-CAM gained 0.12 eV at +1, 0.03 eV at 0, 0.05 eV at −1 and 0.02 eV at −2. At a charge of +1 a carrier has a wide orbital, which in so small a cell gains up to 0.15 eV too much by exchange with itself, so it may be bound that much less.", "At a charge of 0 the defect can capture an electron from the conduction-band bottom, which frees 1.27 eV. The atoms then move, by 2.3 amu^½ Å in mass-weighted distance, and give 0.14 eV to phonons, so the emission peaks at 1.13 eV. By the forces that set off that motion, the phonons' mean energy is 25 meV, and so the Huang–Rhys factor is 5.7. That makes the band 0.14 eV wide at half its height in the cold, and 0.21 eV at 300 K. The two states' parabolas cross 2.2 eV up, which is the classical barrier to capture without light. Any error in DD-RSH-CAM's gap passes into these energies. Stiff modes rule the phonons' mean energy, so the Huang–Rhys factor is a lower bound. This isn't the light of a transition within Cr's own d or f shells, which wasn't calculated. This hybrid's light, as it's calculated here, wasn't checked against measurement.", "Where Cr has a partly filled d or f shell, its levels are less sure, since its starting structures and spins come from semilocal functionals, and a hybrid too can misplace such a shell."]}, "run_times": ["HSE06 single point, with a search for lower states, in our DFT code, 2 runs (64 atoms): 649 to 2,822 s each on 8 vCPUs (Intel Xeon).", "HSE06 relaxation, with a search for lower states, in our DFT code, 10 runs (64 atoms): 321 to 2,165 s each on 8 vCPUs (AMD EPYC, Intel Xeon).", "HSE06 band edges of the host in our DFT code, 2 runs (16 atoms): 48 to 56 s each on 16 vCPUs (Intel Xeon).", "HSE06 relaxation of the host's own cell in our DFT code (16 atoms): 37 s on 16 vCPUs (Intel Xeon).", "DD-RSH-CAM single point, with a search for lower states, in our DFT code, 2 runs (64 atoms): 719 to 2,351 s each on 8 vCPUs (Intel Xeon).", "DD-RSH-CAM relaxation, with a search for lower states, in our DFT code, 9 runs (64 atoms): 286 to 7,131 s each on 8 vCPUs (AMD EPYC, Intel Xeon).", "DD-RSH-CAM band edges of the host in our DFT code, 2 runs (16 atoms): 64 to 87 s each on 16 vCPUs (AMD EPYC, Intel Xeon).", "DD-RSH-CAM relaxation of the host's own cell in our DFT code (16 atoms): 61 s on 8 vCPUs (AMD EPYC).", "HSE06 single point of a reference in our DFT code, 2 runs (1 to 2 atoms): 7 to 29 s each on 8 vCPUs (AMD EPYC).", "r²SCAN single point, with a search for lower states, in our DFT code, 4 runs (64 atoms): 174 to 274 s each on 8 vCPUs (Intel Xeon).", "r²SCAN single point of a reference in our DFT code, 2 runs (1 to 2 atoms): 4 to 8 s each on 8 vCPUs (AMD EPYC)."]}